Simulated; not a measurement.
{"material": "amorphous B₆₃Si₃₇ oxide", "family": "silicate glasses and oxynitrides", "design": {"base": "B", "second": "Si", "second_percent": 37, "third": null, "third_percent": 0, "fourth": null, "fourth_percent": 0, "nitrogen": 0}, "nominal_atomic_percent": {"B": 23.46, "O": 62.76, "Si": 13.78}, "method": "One cell of this glass, which learned potentials quenched from the melt and DFT then relaxed. One cell's values scatter about the glass's. Springs kept the hot anions from pairing. So fast a quench leaves more disorder than a real glass has, and the composition may really crystallise or unmix. VASP then calculated the cells in r²SCAN+rVV10 at one k-point, without spin. A cell counts as relaxed if no force is over 0.15 eV/Å. A learned potential proposes how the ions follow a strain or a field, and directions in which it slides are pinned. That can leave one cell's modulus a fifth too high. The moduli are Voigt's averages, an upper bound. Neighbours are counted within 1.32 times the cation's usual distance to its three nearest anions, and their means are over the cations. The mean bond length averages each kind of bond's median. The formation energy is from the elements' crystals and molecules, whose runs had their own cutoff and k-meshes, with no correction. The electrons' responses are plain r²SCAN's. The spectrum is of independent electrons on a finer mesh, with the empty bands raised by HSE06's shift. Tauc's line is fitted where α is 30,000 to 200,000 per cm, and no gap is given where it ends well below the cells' lowest transitions. The index is at 633 nm, from ε∞ in a finite field, with that spectrum's dispersion.", "check_against_measurements": {"summary": "Against measurements on dense films and bulk glasses of oxides and oxynitrides, this method's mean error, and its root-mean-square error in a change, were: density 1% low and 5% (45 cases); Young's modulus 18% low and 21% (29 cases); index 1% high and 3% (34 cases); dielectric constant κ 3% low and 37% (76 cases); Tauc gap 13% low and 23% (31 cases, and 1 with no value). Over amorphous materials of all sorts, they were 1% high and 2% for 50 bond lengths, and 1% high and 13% for 53 coordination numbers. No formation energy or thermal conductivity was compared.", "properties": {"density": {"bar": "met", "least_change_taken_as_resolved": "12%"}, "Young's modulus": {"bar": "missed, with an error in a change of 21% (23% among films), against a bar of 11% and 64% for predicting no change", "least_change_taken_as_resolved": "26%"}, "refractive index": {"bar": "missed, with an error in a change of 4.1% among films, against a bar of 3.5% and 19% for predicting no change", "least_change_taken_as_resolved": "7%"}, "dielectric constant κ": {"bar": "missed, with an error in a change of 37% (45% among films), against a bar of 15% and 90% for predicting no change", "least_change_taken_as_resolved": "57%"}, "Tauc gap": {"bar": "missed, with an error in a change of 23%, against a bar of 9% and 39% for predicting no change", "least_change_taken_as_resolved": "26%"}, "mean bond length": {"bar": "missed, with an error in a change of 2.7% among films, against a bar of 2% and 22% for predicting no change", "least_change_taken_as_resolved": "4%"}, "mean coordination number": {"bar": "missed, with an error in a change of 13% (15% among films), against a bar of 10% and 69% for predicting no change", "least_change_taken_as_resolved": "17%"}}}, "atoms_in_the_cell": {"B": 24, "O": 64, "Si": 14}, "density_g_per_cm3": 1.911, "youngs_modulus_gpa": 30.705, "mean_coordination": 3.368, "mean_bond_length_angstrom": 1.479, "formation_energy_ev_per_atom": -2.687, "bulk_modulus_gpa": 20.863, "shear_modulus_gpa": 12.236, "failures": [], "structure_from_the_learned_potential": {"cubic_cell_side_angstrom": 11.259, "positions_angstrom": {"B": [[10.572, 4.922, 9.68], [0.152, 8.548, 8.081], [9.884, 6.625, 8.129], [5.253, 6.374, 1.156], [3.599, 4.872, 3.908], [8.401, 7.85, 6.32], [5.872, 7.891, 6.009], [8.716, 2.425, 8.233], [0.954, 2.987, 6.469], [1.424, 3.926, 10.01], [1.743, 0.027, 0.972], [0.779, 7.302, 4.33], [2.195, 6.082, 10.9], [4.4, 8.682, 1.671], [8.605, 4.358, 3.012], [5.678, 8.439, 8.469], [4.18, 9.137, 5.246], [3.062, 6.18, 8.69], [10.035, 1.583, 6.453], [4.456, 0.369, 5.182], [5.1, 8.951, 10.685], [7.31, 8.244, 10.169], [5.009, 5.425, 10.021], [9.977, 1.34, 10.305]], "O": [[0.5, 4.504, 9.162], [10.374, 4.685, 11.026], [10.017, 2.074, 0.198], [2.831, 9.028, 5.44], [9.063, 2.442, 6.924], [4.9, 6.303, 11.082], [7.517, 2.922, 8.641], [0.975, 6.818, 5.585], [4.162, 9.125, 0.385], [2.077, 0.231, 10.913], [9.676, 0.275, 6.272], [0.506, 10.827, 1.288], [0.288, 5.521, 2.42], [6.352, 1.829, 10.757], [10.459, 9.535, 7.908], [3.828, 2.166, 11.2], [4.798, 10.345, 5.473], [4.293, 0.734, 3.876], [0.298, 9.779, 5.58], [0.766, 4.308, 6.192], [10.747, 7.515, 3.902], [4.212, 9.564, 2.7], [4.83, 7.42, 1.933], [9.63, 5.498, 8.88], [8.928, 9.04, 5.877], [7.152, 7.511, 5.866], [7.38, 3.892, 3.362], [9.636, 1.9, 9.112], [2.153, 4.686, 10.879], [2.138, 11.194, 6.825], [5.161, 0.38, 1.387], [5.506, 2.902, 1.803], [4.994, 8.058, 4.974], [7.989, 3.796, 11.133], [6.039, 5.438, 1.731], [11.032, 7.298, 8.453], [2.467, 5.973, 7.507], [9.561, 7.068, 1.552], [9.098, 5.492, 3.576], [5.27, 8.206, 7.219], [4.27, 1.28, 6.189], [3.007, 5.121, 5.097], [9.256, 9.757, 1.065], [8.519, 7.789, 10.551], [4.777, 8.963, 9.361], [0.028, 2.019, 6.164], [1.808, 7.349, 3.406], [9.38, 3.714, 2.079], [2.157, 2.596, 6.989], [4.341, 5.708, 8.862], [5.738, 4.295, 10.036], [2.404, 6.759, 9.749], [10.954, 8.727, 11.043], [3.425, 1.154, 8.771], [2.584, 0.291, 2.003], [4.866, 4.382, 3.901], [6.417, 8.751, 11.076], [2.959, 5.077, 2.698], [9.047, 6.952, 7.116], [10.312, 0.028, 10.337], [1.57, 2.584, 9.939], [2.057, 6.726, 0.828], [6.962, 8.133, 8.852], [1.451, 8.801, 7.725]], "Si": [[2.76, 1.516, 10.2], [4.073, 11.176, 2.493], [1.793, 6.141, 2.313], [5.227, 1.819, 0.663], [9.449, 3.568, 0.488], [5.93, 4.152, 2.71], [10.231, 6.395, 2.855], [1.716, 9.705, 6.395], [10.139, 9.994, 6.376], [3.007, 1.233, 7.205], [6.909, 3.209, 10.106], [1.833, 5.545, 6.112], [10.631, 10.273, 0.294], [9.527, 8.234, 0.467]]}}, "structure_relaxed_by_dft": {"cubic_cell_side_angstrom": 11.337, "positions_angstrom": {"B": [[10.665, 4.941, 9.699], [0.157, 8.597, 8.146], [9.96, 6.651, 8.139], [5.255, 6.432, 1.144], [3.627, 4.931, 3.93], [8.478, 7.912, 6.358], [5.931, 7.968, 6.052], [8.725, 2.432, 8.31], [0.971, 3.008, 6.553], [1.444, 3.936, 10.082], [1.758, 0.014, 0.977], [0.801, 7.348, 4.348], [2.204, 6.112, 10.968], [4.444, 8.755, 1.684], [8.655, 4.447, 2.977], [5.742, 8.453, 8.539], [4.195, 9.178, 5.302], [3.066, 6.22, 8.738], [10.095, 1.595, 6.554], [4.457, 0.343, 5.229], [5.17, 8.975, 10.767], [7.377, 8.229, 10.247], [5.016, 5.467, 10.09], [10.018, 1.373, 10.389]], "O": [[0.524, 4.501, 9.218], [10.442, 4.727, 11.048], [10.07, 2.131, 0.19], [2.843, 9.073, 5.504], [9.083, 2.424, 7.003], [4.895, 6.36, 11.144], [7.524, 2.934, 8.722], [1.005, 6.848, 5.595], [4.251, 9.211, 0.395], [2.095, 0.236, 10.998], [9.779, 0.274, 6.366], [0.512, 10.89, 1.281], [0.306, 5.576, 2.44], [6.392, 1.884, 10.884], [10.555, 9.606, 7.989], [3.856, 2.161, 11.28], [4.806, 10.392, 5.5], [4.274, 0.713, 3.924], [0.311, 9.834, 5.653], [0.817, 4.333, 6.261], [10.841, 7.565, 3.926], [4.25, 9.638, 2.715], [4.833, 7.473, 1.934], [9.735, 5.505, 8.874], [9.028, 9.109, 5.952], [7.219, 7.619, 5.892], [7.424, 3.983, 3.313], [9.638, 1.906, 9.197], [2.162, 4.714, 10.951], [2.152, 11.246, 6.903], [5.191, 0.42, 1.44], [5.492, 2.957, 1.829], [5.019, 8.1, 5.035], [8.043, 3.858, 11.17], [6.044, 5.488, 1.702], [11.092, 7.343, 8.485], [2.492, 6.047, 7.538], [9.703, 7.137, 1.534], [9.168, 5.57, 3.559], [5.348, 8.294, 7.271], [4.277, 1.241, 6.252], [3.028, 5.157, 5.121], [9.337, 9.815, 1.047], [8.607, 7.824, 10.624], [4.843, 8.972, 9.441], [0.004, 2.068, 6.299], [1.821, 7.411, 3.409], [9.43, 3.817, 2.035], [2.174, 2.582, 7.053], [4.344, 5.735, 8.927], [5.751, 4.338, 10.132], [2.394, 6.777, 9.805], [11.037, 8.818, 11.074], [3.437, 1.147, 8.844], [2.602, 0.255, 2.013], [4.906, 4.463, 3.909], [6.484, 8.738, 11.158], [2.977, 5.138, 2.721], [9.106, 6.984, 7.138], [10.369, 0.06, 10.436], [1.598, 2.593, 10.028], [2.075, 6.755, 0.824], [7.009, 8.083, 8.935], [1.461, 8.844, 7.789]], "Si": [[2.781, 1.515, 10.278], [4.092, 11.254, 2.523], [1.814, 6.196, 2.321], [5.249, 1.854, 0.697], [9.505, 3.635, 0.452], [5.954, 4.22, 2.704], [10.325, 6.459, 2.859], [1.734, 9.756, 6.463], [10.233, 10.07, 6.454], [3.017, 1.216, 7.274], [6.928, 3.255, 10.188], [1.864, 5.584, 6.149], [10.707, 10.355, 0.282], [9.626, 8.297, 0.443]]}}, "run_times": ["melt and quench on the learned potential PET-MAD-S 1.6 (with VASP's single points, to correct its pressure), 6 runs (102 atoms): 6,067 to 10,368 s each on 4 vCPUs (AMD EPYC).", "r²SCAN+rVV10 relaxation in VASP, 6 runs (102 atoms): 245 to 566 s each on 16 vCPUs (AMD EPYC, Intel Xeon).", "r²SCAN response to a field in VASP, 4 runs (102 atoms): 798 to 1,749 s each on 16 vCPUs (AMD EPYC, Intel Xeon).", "r²SCAN response to a field in VASP (again, by damped steps, as the Born charges had missed their sum rule), 2 runs (102 atoms): 1,134 to 2,321 s each on 16 vCPUs (AMD EPYC).", "r²SCAN+rVV10 force constants in VASP, 4 runs (102 atoms): 240 to 731 s each on 16 vCPUs (AMD EPYC, Intel Xeon).", "r²SCAN+rVV10 elastic constants in VASP, 6 runs (102 atoms): 627 to 1,290 s each on 16 vCPUs (AMD EPYC, Intel Xeon).", "HSE06 levels in VASP, 4 runs (102 atoms): 131 to 182 s each on 16 vCPUs (Intel Xeon).", "r²SCAN optical spectrum in VASP, 4 runs (102 atoms): 382 to 547 s each on 16 vCPUs (AMD EPYC, Intel Xeon)."]}